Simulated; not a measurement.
{"formula": "TbRhSn", "space_group": "P-62m", "property": "Bader charges", "method": {"name": "r²SCAN, with Bader's analysis of the density", "program": "our DFT code", "known_error": "In our tests on ten compounds of lanthanides with 4f in the core, our DFT code's charge on the lanthanide was 0.03 to 0.08 e higher than VASP's, and no other element's differed by more."}, "notes": ["Sites are numbered by element in the order of the structure's list, and are given only where an element's atoms differ by 0.05 e or more.", "A Bader charge is not an oxidation state: in a salt it's usually smaller, and in an alloy it also counts how the atoms share the space.", "Our own script averages the atoms' charges, and gives any maximum of the density on a bond between two like atoms of a non-metal or metalloid to those atoms.", "Electrons between the atoms, as in an electride, count as an atom's unless the density has a maximum there.", "The values leave out spin–orbit coupling.", "The remaining notes are on the crystal's structure and ground state.", "Tb is calculated as trivalent, with its 4f electrons held in the core, so their moment and levels are left out. Its PAW file is pslibrary's, regenerated with an added f projector that was set by agreement with VASP.", "The ground state's values with spin–orbit coupling are our DFT code's without it, plus the changes that VASP finds in r²SCAN, since our DFT code can't add it with our PAW files that hold 4f electrons in the core."], "caution": "The crystal's structure or ground state is in some doubt; see the notes after the results.", "structure": {"cell": {"a": 7.524, "c": 3.852}, "sites": [["Tb", "3f", 0.4072, 0, 0], ["Rh", "1a", 0, 0, 0], ["Rh", "2d", "1/3", "2/3", 0.5], ["Sn", "3g", 0.7399, 0, 0.5]], "relaxed_in": "r²SCAN", "starting_structure": "a calculated one from the Materials Project"}, "values": {"mean_charges_e": {"Tb": 1.54, "Rh": -1.34, "Sn": -0.2}, "charges_of_unlike_sites_e": {"Rh1": -1.16, "Rh2": -1.43}, "mean_basin_volumes_Å3": {"Tb": 16.8, "Rh": 23.1, "Sn": 23.0}}, "ground_state": {"method": "r²SCAN", "program": "our DFT code", "energy_above_hull_meV_per_atom": 0, "magnetic_order_without_4f_moments": "none"}, "notes_on_the_results": {"notes": ["The remaining notes are on the crystal's structure and ground state.", "Learned potentials relaxed some other structures of this formula and put them higher, and DFT didn't calculate them, so one may still be lower."]}, "run_times": {"this_property": ["Our DFT code, r²SCAN single point with Bader charges (9 atoms, 637 k-points): 37 s on 4 vCPUs (AMD EPYC)."]}}